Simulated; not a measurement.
{"formula": "SrIn2F8", "space_group": "C2/m", "property": "band gap under pressure", "method": {"name": "r²SCAN, from cells of slightly less and more volume with the shape and atoms relaxed, at 0 K", "program": "dft", "known_error": "In our tests of r²SCAN on nine mostly stiff crystals without moments, the gap's dE/d ln V was on average 1.0 eV from the measured one and its dE/dP 7 meV per GPa, though a soft crystal's error per GPa can be many times that."}, "notes": ["The remaining notes are on the crystal's structure and ground state.", "The gap of a halide in r²SCAN is typically 25 to 35% too narrow, by our tests."], "values": {"gap_slope_with_pressure_meV_per_GPa": 57.0, "gap_slope_with_log_volume_eV": -5.97, "least_direct_gap_slope_with_log_volume_eV": -5.94, "hydrostatic_bulk_modulus_GPa": 105}, "structure": {"cell": {"a": 6.665, "b": 9.965, "c": 4.093, "beta": 100.62}, "sites": [["Sr", "2a", 0, 0, 0], ["In", "4h", 0, 0.3235, 0.5], ["F", "4g", 0, 0.2543, 0], ["F", "4i", 0.387, 0, 0.2132], ["F", "8j", 0.1889, 0.1369, 0.5705]], "relaxed_in": "r²SCAN", "starting_structure": "a calculated one, made by putting other elements into a structure from the Materials Project or the Crystallography Open Database and relaxing it with the learned potential PET-OMat"}, "ground_state": {"method": "r²SCAN", "program": "dft", "energy_above_hull_meV_per_atom": 0, "band_gap_eV": 4.9, "magnetic_order": "none"}, "notes_on_the_results": {"notes": ["With 2% less and more volume (steps of 0.02 in ln V), and the shape and atoms relaxed, the pressure changes by +2.19 and −2.00 GPa, which is a bulk modulus of 105 GPa. Each 1% of volume changes a by 0.29%, b by 0.29% and c by 0.37%, and the angles too.", "The r²SCAN gap changes by +120 meV when squeezed and by −118 meV when stretched, so dE/d ln V is −5.97 eV and dE/dP is 57.0 meV per GPa.", "The least direct gap changes by +120 meV when squeezed and by −118 meV when stretched, so its dE/d ln V is −5.94 eV and its dE/dP is 56.7 meV per GPa."]}, "run_times": {"this_property": ["r²SCAN relaxation in a fixed cell, 7 runs (11 atoms, 324 k-points): from 10 s (2 steps) to 16 s (4 steps) on 16 vCPUs (AMD EPYC), summing to 88 s.", "r²SCAN single point with band energies, 3 runs (11 atoms, 80 k-points, bands at 66 k-points): 10 to 12 s each on 4 vCPUs (AMD EPYC), summing to 34 s.", "Together these used 26 vCPU-minutes."]}}